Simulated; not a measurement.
{"formula": "LiFe(SO4)(OH)", "space_group": "P2_1/c", "property": "refractive index and optical absorption", "method": {"name": "r²SCAN+U by independent particles, moved to HSE06's gap, without excitons, local fields, phonons or spin–orbit coupling", "program": "dft", "known_error": "We have no test on magnets, and in our tests on 54 other crystals with direct gaps over 1.2 eV, it missed the refractive index measured below the gap by 3% on average."}, "notes": ["In a magnet one shift for all transitions is crude, and those within an ion's own shell, which colour many such crystals, are missing.", "The onsets share the error of HSE06's gap. In our tests on 44 magnetic insulators of 3d metals, HSE06 missed the measured gap, mostly an edge of absorption, by 0.7 eV on average, and was usually too wide.", "Coordinates of k are in the reciprocal axes of the conventional cell.", "The remaining notes are on the crystal's structure and ground state.", "In our tests on oxides, the gap in r²SCAN with a U missed measured ones by 0.5 eV on average, and was about as often too wide as too narrow.", "r²SCAN+U can choose the wrong magnetic order, or give one to a crystal that really has none."], "caution": "Some of these results are doubtful; see the notes after them.", "structure": {"cell": {"a": 9.567, "b": 5.501, "c": 7.393, "beta": 109.41}, "sites": [["Li", "4e", 0.0794, 0.0697, 0.3196], ["Fe", "4e", 0.4442, 0.2371, 0.3723], ["H", "4e", 0.3286, 0.0042, 0.5922], ["S", "4e", 0.2083, 0.5656, 0.5109], ["O", "4e", 0.0949, 0.077, 0.8648], ["O", "4e", 0.1576, 0.6824, 0.0138], ["O", "4e", 0.237, 0.0491, 0.2016], ["O", "4e", 0.3494, 0.5636, 0.4649], ["O", "4e", 0.4273, 0.0755, 0.6258]], "relaxed_in": "r²SCAN+U (U = 2.5 eV on Fe)", "starting_structure": "a measured one from the Crystallography Open Database"}, "values": {"refractive_index_at_long_wavelengths": 1.67, "electronic_permittivity": 2.78, "refractive_index_at_589_nm": 1.68, "refractive_index_at_589_nm_by_polarisation": {"along c": 1.68, "along b": 1.69, "perpendicular to the bc plane": 1.69}, "birefringence_at_long_wavelengths": 0.013, "birefringence_at_589_nm": 0.011, "abbe_number": 59, "onset_of_direct_absorption_at_1_per_μm_eV": 4.45, "onset_above_band_gap_eV": 0.27, "onset_of_direct_absorption_at_10_per_μm_eV": 7.01, "direct_absorption_at_589_nm_per_μm": 0, "efficiency_of_an_ideal_solar_cell_0.5_μm_thick_by_direct_absorption_percent": 0.0}, "ground_state": {"method": "r²SCAN+U", "program": "dft", "energy_above_hull_meV_per_atom": 0, "magnetic_order": "antiferromagnetic"}, "notes_on_the_results": {"notes": ["Every transition is moved up by 0.67 eV, which makes the least direct gap 4.23 eV, as in HSE06. The band gap in HSE06 is 4.18 eV, and without phonons nothing is absorbed between the two.", "The transition across r²SCAN+U's least direct gap, at a point near k = (0.47, 0.5, −0.3), is forbidden or nearly so: its Kane energy 2|p|²/m is under 0.01 eV. No transition at that point up to 3.0 eV higher has a mean Kane energy of 1 eV.", "Some polarisation reaches 1 per μm at 4.43 eV, but from 4.51 to 5.24 eV none does, and only at 5.35 eV do they all. The first polarisation lies along b and the last at 34° from a, 90° apart. In between, the strongest absorption falls back to 0.00 per μm, at 4.76 eV.", "Up to 11 eV, the mean ε₂, smoothed, has a peak of 0.38 at 5.8 eV.", "A weaker band lies below the main absorption, and the onset at 1 per μm may be either's.", "The remaining notes are on the crystal's structure and ground state.", "One compound that might be among its lowest competing phases, Fe₇S₈ (from the Materials Project, space group P3_121, with 45 atoms in its primitive cell), went uncalculated, so the energy above the hull may be too low."]}, "run_times": {"this_property": ["HSE06 single point with band energies (36 atoms, 18 k-points, bands at 8 k-points, spin-polarised): 2.4 min on 16 vCPUs (AMD EPYC).", "r²SCAN+U single point with independent-particle optics, 2 runs (36 atoms, 100 k-points, spin-polarised): 2.6 min (1 k-point for the optics, 76 empty bands) and 19 min (109 empty bands) on 16 vCPUs (AMD EPYC).", "Together these used 6.3 vCPU-hours."]}}